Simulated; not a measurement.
{"material": "amorphous Hf₀.₉Al₀.₁O₁.₆₇N₀.₁₉ on GaN", "family": "amorphous insulators on GaN and silicon carbide", "design": {"channel": "GaN", "host": "Hf", "guest": "Al", "share": 0.1, "nitrogen": 0.1}, "what": "one periodic stack of amorphous Hf₀.₉Al₀.₁O₁.₆₇N₀.₁₉ and GaN(0001), with two interfaces", "formula": "Al4Ga120Hf34H18N128O71", "method": "Quenched from the melt with the learned potential PET-MAD, and partly relaxed in r²SCAN with the channel's inner planes held. The barriers use this stack's line-up, HSE06 edges for the channel, and dielectric-dependent PBE0 edges for the vibrating glass. The channel is two mirrored halves, whose backs are capped with hydrogen and face each other across a gap.", "check_against_measurements": {"summary": "Barriers for holes were compared with 18 photoemission values from three groups, mostly of simple oxides on GaN. A change of insulator within one group's values was 0.63 eV off, against 1.03 eV for predicting no change, but among the metal oxides alone it was hardly better than predicting no change. Barriers for electrons failed the same check (1.6 eV off, no better than no change), and oxynitrides, the interface's own dipole and the other properties are unchecked.", "properties": {"barrier for holes": {"bar": "missed, with an error in a change of 0.63 eV, where 0.5 was allowed and predicting no change gives 1.03", "least_change_taken_as_resolved": "0.65 eV"}}, "failed": {"barrier for electrons": "an error in a change of 1.63 eV, against a bar of 0.50 and 1.60 for predicting no change"}}, "known_limit": "Against 12 measured cases on GaN and SiC, ten of this method's conduction edges were within about 0.8 eV, as often high as low. MgO's was about 3 eV too low, and that of an oxide of Al and Ti 1.5 eV too high. So a change in the barrier for electrons between insulators was no better than predicting none.", "caveats": ["By our own rule, a cell is partly crystallised if its cations' strongest Bragg peak is over half a perfect crystal's. Glassy ones have 0.15 to 0.4 of it, and some lie between.", "The hybrid's gaps of these glasses can miss those of real films by about 2 eV either way. Silica's is 9.9 eV against a measured 8.9 (Afanas'ev and Stesmans, 2000), and MgO's barriers on GaN are 2.3 eV for holes and 0.1 for electrons, against a measured 1.2 and 2.8 (Supardan and colleagues, 2019)."], "against_photoemission": "This very pair wasn't compared. In the check's HfO₂ on GaN, the barrier for holes is 0.31 eV above the median of 2 series of measurements (whose values span 1.3 eV). Nitrogen moves the valence edge, and this design may miss by another amount.", "quench_ps": 13.8, "partly_crystallised": false, "strongest_bragg_peak_of_the_cations": 0.211, "barriers_ev": {"electrons": 1.425, "holes": 0.939}, "r2scan_gap_at_one_k_point_ev": 2.421, "largest_force_left_ev_angstrom": 0.072, "structure_from_learned_potential": {"lattice_angstrom": [[9.567, 5.524, 0.0], [-9.567, 5.524, 0.0], [0.0, 0.0, 44.152]], "sites_fractional": [["Ga", 0.0043, 0.5061, 0.6347], ["Ga", 0.1689, 0.836, 0.634], ["Ga", 0.0041, 0.0034, 0.6367], ["Ga", 0.1729, 0.333, 0.6369], ["Ga", 0.3393, 0.6709, 0.6363], ["Ga", 0.3382, 0.1719, 0.6321], ["Ga", 0.5042, 0.5027, 0.6341], ["Ga", 0.6698, 0.8362, 0.635], ["Ga", 0.5053, 0.0053, 0.6341], ["Ga", 0.6731, 0.3413, 0.6367], ["Ga", 0.8408, 0.6705, 0.6368], ["Ga", 0.8383, 0.17, 0.6349], ["N", 0.1733, 0.6713, 0.6206], ["N", 0.337, 0.0027, 0.6205], ["N", 0.1687, 0.1683, 0.6204], ["N", 0.3363, 0.5013, 0.6211], ["N", 0.5041, 0.8378, 0.6211], ["N", 0.5063, 0.3376, 0.62], ["N", 0.6718, 0.6696, 0.6213], ["N", 0.8357, 0.0026, 0.6209], ["N", 0.6724, 0.1727, 0.6212], ["N", 0.8387, 0.5047, 0.6204], ["N", 0.0032, 0.8375, 0.6208], ["N", 0.0067, 0.3375, 0.622], ["Ga", 0.1677, 0.6672, 0.5766], ["Ga", 0.3337, 0.9999, 0.5762], ["Ga", 0.166, 0.1667, 0.5765], ["Ga", 0.3332, 0.4998, 0.5769], ["Ga", 0.5004, 0.8334, 0.5767], ["Ga", 0.5017, 0.3344, 0.5762], ["Ga", 0.6678, 0.6671, 0.5769], ["Ga", 0.8336, 0.0001, 0.5768], ["Ga", 0.6677, 0.168, 0.5768], ["Ga", 0.8338, 0.5007, 0.5767], ["Ga", 0.9998, 0.8336, 0.5768], ["Ga", 0.0013, 0.334, 0.5771], ["N", 0.0, 0.5, 0.5622], ["N", 0.1667, 0.8333, 0.5622], ["N", 0.0, 0.0, 0.5622], ["N", 0.1667, 0.3333, 0.5622], ["N", 0.3333, 0.6667, 0.5622], ["N", 0.3333, 0.1667, 0.5622], ["N", 0.5, 0.5, 0.5622], ["N", 0.6667, 0.8333, 0.5622], ["N", 0.5, 0.0, 0.5622], ["N", 0.6667, 0.3333, 0.5622], ["N", 0.8333, 0.6667, 0.5622], ["N", 0.8333, 0.1667, 0.5622], ["Ga", 0.0, 0.5, 0.5178], ["Ga", 0.1667, 0.8333, 0.5178], ["Ga", 0.0, 0.0, 0.5178], ["Ga", 0.1667, 0.3333, 0.5178], ["Ga", 0.3333, 0.6667, 0.5178], ["Ga", 0.3333, 0.1667, 0.5178], ["Ga", 0.5, 0.5, 0.5178], ["Ga", 0.6667, 0.8333, 0.5178], ["Ga", 0.5, 0.0, 0.5178], ["Ga", 0.6667, 0.3333, 0.5178], ["Ga", 0.8333, 0.6667, 0.5178], ["Ga", 0.8333, 0.1667, 0.5178], ["N", 0.1667, 0.6667, 0.5033], ["N", 0.3333, 1.0, 0.5033], ["N", 0.1667, 0.1667, 0.5033], ["N", 0.3333, 0.5, 0.5033], ["N", 0.5, 0.8333, 0.5033], ["N", 0.5, 0.3333, 0.5033], ["N", 0.6667, 0.6667, 0.5033], ["N", 0.8333, 1.0, 0.5033], ["N", 0.6667, 0.1667, 0.5033], ["N", 0.8333, 0.5, 0.5033], ["N", 0.0, 0.8333, 0.5033], ["N", 1.0, 0.3333, 0.5033], ["Ga", 0.1667, 0.6667, 0.459], ["Ga", 0.3333, 1.0, 0.459], ["Ga", 0.1667, 0.1667, 0.459], ["Ga", 0.3333, 0.5, 0.459], ["Ga", 0.5, 0.8333, 0.459], ["Ga", 0.5, 0.3333, 0.459], ["Ga", 0.6667, 0.6667, 0.459], ["Ga", 0.8333, 1.0, 0.459], ["Ga", 0.6667, 0.1667, 0.459], ["Ga", 0.8333, 0.5, 0.459], ["Ga", 0.0, 0.8333, 0.459], ["Ga", 1.0, 0.3333, 0.459], ["N", 0.0, 0.5, 0.4445], ["N", 0.1667, 0.8333, 0.4445], ["N", 0.0, 0.0, 0.4445], ["N", 0.1667, 0.3333, 0.4445], ["N", 0.3333, 0.6667, 0.4445], ["N", 0.3333, 0.1667, 0.4445], ["N", 0.5, 0.5, 0.4445], ["N", 0.6667, 0.8333, 0.4445], ["N", 0.5, 0.0, 0.4445], ["N", 0.6667, 0.3333, 0.4445], ["N", 0.8333, 0.6667, 0.4445], ["N", 0.8333, 0.1667, 0.4445], ["Ga", 0.0, 0.5, 0.4002], ["Ga", 0.1667, 0.8333, 0.4002], ["Ga", 0.0, 0.0, 0.4002], ["Ga", 0.1667, 0.3333, 0.4002], ["Ga", 0.3333, 0.6667, 0.4002], ["Ga", 0.3333, 0.1667, 0.4002], ["Ga", 0.5, 0.5, 0.4002], ["Ga", 0.6667, 0.8333, 0.4002], ["Ga", 0.5, 0.0, 0.4002], ["Ga", 0.6667, 0.3333, 0.4002], ["Ga", 0.8333, 0.6667, 0.4002], ["Ga", 0.8333, 0.1667, 0.4002], ["N", 0.1667, 0.6667, 0.3857], ["N", 0.3333, 1.0, 0.3857], ["N", 0.1667, 0.1667, 0.3857], ["N", 0.3333, 0.5, 0.3857], ["N", 0.5, 0.8333, 0.3857], ["N", 0.5, 0.3333, 0.3857], ["N", 0.6667, 0.6667, 0.3857], ["N", 0.8333, 1.0, 0.3857], ["N", 0.6667, 0.1667, 0.3857], ["N", 0.8333, 0.5, 0.3857], ["N", 0.0, 0.8333, 0.3857], ["N", 1.0, 0.3333, 0.3857], ["H", 0.3333, 1.0, 0.3626], ["H", 0.1667, 0.1667, 0.3626], ["H", 0.3333, 0.5, 0.3626], ["H", 0.5, 0.8333, 0.3626], ["H", 0.6667, 0.6667, 0.3626], ["H", 0.6667, 0.1667, 0.3626], ["H", 0.8333, 0.5, 0.3626], ["H", 0.0, 0.8333, 0.3626], ["H", 1.0, 0.3333, 0.3626], ["Ga", 0.9996, 0.4946, 0.0014], ["Ga", 0.1648, 0.8265, 0.0002], ["Ga", 0.9991, 0.9955, 0.9988], ["Ga", 0.164, 0.328, 0.9982], ["Ga", 0.3338, 0.6616, 0.9985], ["Ga", 0.3281, 0.1587, 0.0044], ["Ga", 0.4968, 0.4939, 0.0014], ["Ga", 0.6651, 0.827, 0.0001], ["Ga", 0.4978, 0.99, 0.9988], ["Ga", 0.6638, 0.3281, 0.0003], ["Ga", 0.8328, 0.6629, 0.0006], ["Ga", 0.8315, 0.16, 0.9995], ["N", 0.1664, 0.6613, 0.0148], ["N", 0.3329, 0.9907, 0.0149], ["N", 0.1621, 0.1628, 0.0152], ["N", 0.3286, 0.4939, 0.014], ["N", 0.5001, 0.8281, 0.0143], ["N", 0.4975, 0.3276, 0.0156], ["N", 0.6658, 0.663, 0.0151], ["N", 0.8313, 0.9939, 0.014], ["N", 0.6642, 0.1593, 0.0136], ["N", 0.8318, 0.4948, 0.014], ["N", 0.0, 0.83, 0.0146], ["N", 0.9974, 0.3265, 0.0144], ["Ga", 0.1672, 0.6663, 0.0587], ["Ga", 0.3336, 0.9978, 0.0591], ["Ga", 0.1652, 0.1666, 0.059], ["Ga", 0.3321, 0.4992, 0.0583], ["Ga", 0.5001, 0.8328, 0.0585], ["Ga", 0.5003, 0.3334, 0.0594], ["Ga", 0.6669, 0.6668, 0.059], ["Ga", 0.8332, 0.9991, 0.0584], ["Ga", 0.6664, 0.1653, 0.0583], ["Ga", 0.8333, 0.4995, 0.0587], ["Ga", 0.0003, 0.8335, 0.0586], ["Ga", 0.9999, 0.3321, 0.0586], ["N", 0.0, 0.5, 0.0733], ["N", 0.1667, 0.8333, 0.0733], ["N", 0.0, 0.0, 0.0733], ["N", 0.1667, 0.3333, 0.0733], ["N", 0.3333, 0.6667, 0.0733], ["N", 0.3333, 0.1667, 0.0733], ["N", 0.5, 0.5, 0.0733], ["N", 0.6667, 0.8333, 0.0733], ["N", 0.5, 0.0, 0.0733], ["N", 0.6667, 0.3333, 0.0733], ["N", 0.8333, 0.6667, 0.0733], ["N", 0.8333, 0.1667, 0.0733], ["Ga", 0.0, 0.5, 0.1176], ["Ga", 0.1667, 0.8333, 0.1176], ["Ga", 0.0, 0.0, 0.1176], ["Ga", 0.1667, 0.3333, 0.1176], ["Ga", 0.3333, 0.6667, 0.1176], ["Ga", 0.3333, 0.1667, 0.1176], ["Ga", 0.5, 0.5, 0.1176], ["Ga", 0.6667, 0.8333, 0.1176], ["Ga", 0.5, 0.0, 0.1176], ["Ga", 0.6667, 0.3333, 0.1176], ["Ga", 0.8333, 0.6667, 0.1176], ["Ga", 0.8333, 0.1667, 0.1176], ["N", 0.1667, 0.6667, 0.1321], ["N", 0.3333, 1.0, 0.1321], ["N", 0.1667, 0.1667, 0.1321], ["N", 0.3333, 0.5, 0.1321], ["N", 0.5, 0.8333, 0.1321], ["N", 0.5, 0.3333, 0.1321], ["N", 0.6667, 0.6667, 0.1321], ["N", 0.8333, 1.0, 0.1321], ["N", 0.6667, 0.1667, 0.1321], ["N", 0.8333, 0.5, 0.1321], ["N", 0.0, 0.8333, 0.1321], ["N", 1.0, 0.3333, 0.1321], ["Ga", 0.1667, 0.6667, 0.1765], ["Ga", 0.3333, 1.0, 0.1765], ["Ga", 0.1667, 0.1667, 0.1765], ["Ga", 0.3333, 0.5, 0.1765], ["Ga", 0.5, 0.8333, 0.1765], ["Ga", 0.5, 0.3333, 0.1765], ["Ga", 0.6667, 0.6667, 0.1765], ["Ga", 0.8333, 1.0, 0.1765], ["Ga", 0.6667, 0.1667, 0.1765], ["Ga", 0.8333, 0.5, 0.1765], ["Ga", 0.0, 0.8333, 0.1765], ["Ga", 1.0, 0.3333, 0.1765], ["N", 0.0, 0.5, 0.191], ["N", 0.1667, 0.8333, 0.191], ["N", 0.0, 0.0, 0.191], ["N", 0.1667, 0.3333, 0.191], ["N", 0.3333, 0.6667, 0.191], ["N", 0.3333, 0.1667, 0.191], ["N", 0.5, 0.5, 0.191], ["N", 0.6667, 0.8333, 0.191], ["N", 0.5, 0.0, 0.191], ["N", 0.6667, 0.3333, 0.191], ["N", 0.8333, 0.6667, 0.191], ["N", 0.8333, 0.1667, 0.191], ["Ga", 0.0, 0.5, 0.2353], ["Ga", 0.1667, 0.8333, 0.2353], ["Ga", 0.0, 0.0, 0.2353], ["Ga", 0.1667, 0.3333, 0.2353], ["Ga", 0.3333, 0.6667, 0.2353], ["Ga", 0.3333, 0.1667, 0.2353], ["Ga", 0.5, 0.5, 0.2353], ["Ga", 0.6667, 0.8333, 0.2353], ["Ga", 0.5, 0.0, 0.2353], ["Ga", 0.6667, 0.3333, 0.2353], ["Ga", 0.8333, 0.6667, 0.2353], ["Ga", 0.8333, 0.1667, 0.2353], ["N", 0.1667, 0.6667, 0.2498], ["N", 0.3333, 1.0, 0.2498], ["N", 0.1667, 0.1667, 0.2498], ["N", 0.3333, 0.5, 0.2498], ["N", 0.5, 0.8333, 0.2498], ["N", 0.5, 0.3333, 0.2498], ["N", 0.6667, 0.6667, 0.2498], ["N", 0.8333, 1.0, 0.2498], ["N", 0.6667, 0.1667, 0.2498], ["N", 0.8333, 0.5, 0.2498], ["N", 0.0, 0.8333, 0.2498], ["N", 1.0, 0.3333, 0.2498], ["H", 0.3333, 1.0, 0.2729], ["H", 0.1667, 0.1667, 0.2729], ["H", 0.3333, 0.5, 0.2729], ["H", 0.5, 0.8333, 0.2729], ["H", 0.6667, 0.6667, 0.2729], ["H", 0.6667, 0.1667, 0.2729], ["H", 0.8333, 0.5, 0.2729], ["H", 0.0, 0.8333, 0.2729], ["H", 1.0, 0.3333, 0.2729], ["Hf", 0.5217, 0.8113, 0.8172], ["O", 0.0842, 0.849, 0.8374], ["O", 0.8046, 0.6426, 0.8545], ["O", 0.8232, 0.9971, 0.7313], ["Hf", 0.0043, 0.8278, 0.9302], ["Hf", 0.9445, 0.4174, 0.7565], ["O", 0.9623, 0.9353, 0.7888], ["O", 0.1317, 0.4851, 0.9042], ["Hf", 0.5945, 0.6181, 0.8626], ["O", 0.6211, 0.417, 0.7873], ["O", 0.6624, 0.827, 0.9558], ["O", 0.8685, 0.6774, 0.7958], ["O", 0.9681, 0.8193, 0.7324], ["O", 0.5481, 0.3958, 0.7288], ["Al", 0.6808, 0.3321, 0.8119], ["O", 0.003, 0.1676, 0.9076], ["O", 0.2278, 0.8823, 0.7332], ["O", 0.3612, 0.5142, 0.7297], ["N", 0.1809, 0.3254, 0.6813], ["Hf", 0.6558, 0.6224, 0.9336], ["O", 0.1458, 0.3062, 0.9559], ["O", 0.4244, 0.6472, 0.8491], ["O", 0.8595, 0.534, 0.7366], ["O", 0.9859, 0.6482, 0.9082], ["O", 0.6815, 0.7803, 0.8335], ["O", 0.7061, 0.9741, 0.7894], ["O", 0.0739, 0.1267, 0.7459], ["Hf", 0.3378, 0.017, 0.6993], ["N", 0.9837, 0.0093, 0.6785], ["Hf", 0.9189, 0.0842, 0.7764], ["Hf", 0.1701, 0.6521, 0.9338], ["O", 0.826, 0.8125, 0.9113], ["O", 0.1752, 0.8477, 0.6767], ["N", 0.3421, 0.6852, 0.9566], ["Hf", 0.4825, 0.1587, 0.9398], ["O", 0.6722, 0.6568, 0.7215], ["O", 0.0349, 0.3476, 0.7277], ["Hf", 0.1825, 0.1586, 0.9325], ["O", 0.2457, 0.2438, 0.8668], ["O", 0.3791, 0.1361, 0.8417], ["O", 0.4919, 0.9864, 0.9548], ["O", 0.5451, 0.6773, 0.9035], ["O", 0.5424, 0.9688, 0.8456], ["Hf", 0.5056, 0.7085, 0.7077], ["Hf", 0.8959, 0.8378, 0.8313], ["Al", 0.6749, 0.5099, 0.6961], ["O", 0.1469, 0.9915, 0.9083], ["N", 0.3519, 0.661, 0.6786], ["Al", 0.4126, 0.5338, 0.7702], ["O", 0.5898, 0.6463, 0.7771], ["O", 0.8646, 0.2097, 0.8479], ["O", 0.4775, 0.8352, 0.736], ["N", 0.9999, 0.9929, 0.956], ["O", 0.8366, 0.1769, 0.6782], ["O", 0.8287, 0.6703, 0.9587], ["Hf", 0.0438, 0.1888, 0.8602], ["O", 0.2938, 0.0988, 0.7891], ["Hf", 0.7261, 0.5949, 0.7634], ["Hf", 0.1758, 0.5035, 0.6984], ["Hf", 0.3534, 0.332, 0.7026], ["O", 0.1341, 0.6139, 0.7303], ["Hf", 0.8388, 0.5008, 0.8821], ["O", 0.0324, 0.5363, 0.6768], ["O", 0.3435, 0.1774, 0.6746], ["O", 0.6703, 0.3175, 0.852], ["O", 0.5867, 0.1822, 0.7888], ["O", 0.0956, 0.5711, 0.7854], ["O", 0.2417, 0.7409, 0.8356], ["O", 0.5063, 0.1126, 0.7308], ["O", 0.3077, 0.1268, 0.9631], ["Hf", 0.8375, 0.843, 0.702], ["Hf", 0.5915, 0.0255, 0.7627], ["O", 0.8312, 0.3247, 0.9019], ["Hf", 0.0207, 0.6552, 0.8155], ["Hf", 0.6823, 0.1981, 0.6988], ["Hf", 0.9801, 0.3247, 0.931], ["O", 0.6397, 0.3074, 0.9592], ["O", 0.7656, 0.2258, 0.7414], ["Hf", 0.4713, 0.2467, 0.7618], ["O", 0.2994, 0.1506, 0.7298], ["N", 0.4257, 0.9106, 0.7904], ["Hf", 0.6787, 0.1259, 0.8725], ["O", 0.3635, 0.6472, 0.7869], ["O", 0.1393, 0.7958, 0.9579], ["O", 0.093, 0.1695, 0.8152], ["O", 0.5118, 0.5059, 0.9607], ["O", 0.6638, 0.8224, 0.6778], ["N", 0.6848, 0.3579, 0.6794], ["O", 0.4811, 0.4263, 0.844], ["Hf", 0.2293, 0.5926, 0.8638], ["O", 0.5288, 0.1475, 0.8958], ["O", 0.9929, 0.5234, 0.8518], ["Hf", 0.1288, 0.9762, 0.7581], ["Hf", 0.0202, 0.6921, 0.7058], ["Hf", 0.9862, 0.1599, 0.705], ["Hf", 0.2938, 0.251, 0.8199], ["Hf", 0.8335, 0.9845, 0.9305], ["O", 0.5077, 0.0309, 0.6768], ["Hf", 0.4664, 0.2809, 0.8757], ["O", 0.1326, 0.4032, 0.8418], ["O", 0.9603, 0.2784, 0.7876], ["O", 0.6785, 0.9942, 0.9045], ["Hf", 0.4889, 0.8142, 0.9275], ["O", 0.5112, 0.488, 0.6772], ["O", 0.0168, 0.4842, 0.959], ["Al", 0.9669, 0.3614, 0.8242], ["O", 0.8427, 0.1531, 0.9568], ["O", 0.6428, 0.4898, 0.8973], ["N", 0.8477, 0.6697, 0.6799], ["O", 0.3896, 0.263, 0.9166], ["Hf", 0.3033, 0.9433, 0.822], ["O", 0.9271, 0.9873, 0.8586], ["O", 0.3616, 0.36, 0.7804], ["Hf", 0.2722, 0.7449, 0.7647], ["O", 0.8589, 0.4211, 0.8037], ["O", 0.1584, 0.8264, 0.7864], ["O", 0.3192, 0.7528, 0.8995]]}, "structure_after_r2scan": {"lattice_angstrom": [[9.567, 5.524, 0.0], [-9.567, 5.524, 0.0], [0.0, 0.0, 44.152]], "sites_fractional": [["Ga", 0.0038, 0.5069, 0.635], ["Ga", 0.1685, 0.8364, 0.634], ["Ga", 0.0032, 0.0043, 0.6369], ["Ga", 0.1721, 0.3336, 0.6371], ["Ga", 0.3385, 0.6711, 0.6365], ["Ga", 0.3378, 0.1725, 0.632], ["Ga", 0.5037, 0.5035, 0.634], ["Ga", 0.6687, 0.8367, 0.6351], ["Ga", 0.5042, 0.0056, 0.6345], ["Ga", 0.6723, 0.3425, 0.6371], ["Ga", 0.8404, 0.6716, 0.6369], ["Ga", 0.8372, 0.1704, 0.6351], ["N", 0.1726, 0.6717, 0.6206], ["N", 0.3367, 0.0033, 0.6205], ["N", 0.1685, 0.1691, 0.6204], ["N", 0.3358, 0.5019, 0.6211], ["N", 0.5034, 0.8386, 0.6212], ["N", 0.5058, 0.3384, 0.6199], ["N", 0.6712, 0.6707, 0.6213], ["N", 0.8348, 0.0034, 0.621], ["N", 0.6713, 0.1733, 0.6215], ["N", 0.8383, 0.5053, 0.6206], ["N", 0.0032, 0.8385, 0.6208], ["N", 0.0057, 0.338, 0.6222], ["Ga", 0.1677, 0.6673, 0.5767], ["Ga", 0.3336, 0.9999, 0.5762], ["Ga", 0.1658, 0.1669, 0.5766], ["Ga", 0.3332, 0.4999, 0.577], ["Ga", 0.5003, 0.8337, 0.5768], ["Ga", 0.5017, 0.3346, 0.5762], ["Ga", 0.6679, 0.6673, 0.5769], ["Ga", 0.8336, 0.0004, 0.5769], ["Ga", 0.6676, 0.1682, 0.577], ["Ga", 0.8338, 0.5009, 0.5769], ["Ga", 0.9998, 0.834, 0.5769], ["Ga", 0.0012, 0.3342, 0.5773], ["N", 0.0, 0.5, 0.5622], ["N", 0.1667, 0.8333, 0.5622], ["N", 0.0, 0.0, 0.5622], ["N", 0.1667, 0.3333, 0.5622], ["N", 0.3333, 0.6667, 0.5622], ["N", 0.3333, 0.1667, 0.5622], ["N", 0.5, 0.5, 0.5622], ["N", 0.6667, 0.8333, 0.5622], ["N", 0.5, 0.0, 0.5622], ["N", 0.6667, 0.3333, 0.5622], ["N", 0.8333, 0.6667, 0.5622], ["N", 0.8333, 0.1667, 0.5622], ["Ga", 0.0, 0.5, 0.5178], ["Ga", 0.1667, 0.8333, 0.5178], ["Ga", 0.0, 0.0, 0.5178], ["Ga", 0.1667, 0.3333, 0.5178], ["Ga", 0.3333, 0.6667, 0.5178], ["Ga", 0.3333, 0.1667, 0.5178], ["Ga", 0.5, 0.5, 0.5178], ["Ga", 0.6667, 0.8333, 0.5178], ["Ga", 0.5, 0.0, 0.5178], ["Ga", 0.6667, 0.3333, 0.5178], ["Ga", 0.8333, 0.6667, 0.5178], ["Ga", 0.8333, 0.1667, 0.5178], ["N", 0.1667, 0.6667, 0.5033], ["N", 0.3333, 1.0, 0.5033], ["N", 0.1667, 0.1667, 0.5033], ["N", 0.3333, 0.5, 0.5033], ["N", 0.5, 0.8333, 0.5033], ["N", 0.5, 0.3333, 0.5033], ["N", 0.6667, 0.6667, 0.5033], ["N", 0.8333, 1.0, 0.5033], ["N", 0.6667, 0.1667, 0.5033], ["N", 0.8333, 0.5, 0.5033], ["N", 0.0, 0.8333, 0.5033], ["N", 1.0, 0.3333, 0.5033], ["Ga", 0.1667, 0.6667, 0.459], ["Ga", 0.3333, 1.0, 0.459], ["Ga", 0.1667, 0.1667, 0.459], ["Ga", 0.3333, 0.5, 0.459], ["Ga", 0.5, 0.8333, 0.459], ["Ga", 0.5, 0.3333, 0.459], ["Ga", 0.6667, 0.6667, 0.459], ["Ga", 0.8333, 1.0, 0.459], ["Ga", 0.6667, 0.1667, 0.459], ["Ga", 0.8333, 0.5, 0.459], ["Ga", 0.0, 0.8333, 0.459], ["Ga", 1.0, 0.3333, 0.459], ["N", 0.0, 0.5, 0.4445], ["N", 0.1667, 0.8333, 0.4445], ["N", 0.0, 0.0, 0.4445], ["N", 0.1667, 0.3333, 0.4445], ["N", 0.3333, 0.6667, 0.4445], ["N", 0.3333, 0.1667, 0.4445], ["N", 0.5, 0.5, 0.4445], ["N", 0.6667, 0.8333, 0.4445], ["N", 0.5, 0.0, 0.4445], ["N", 0.6667, 0.3333, 0.4445], ["N", 0.8333, 0.6667, 0.4445], ["N", 0.8333, 0.1667, 0.4445], ["Ga", 0.0, 0.5, 0.4002], ["Ga", 0.1667, 0.8333, 0.4002], ["Ga", 0.0, 0.0, 0.4002], ["Ga", 0.1667, 0.3333, 0.4002], ["Ga", 0.3333, 0.6667, 0.4002], ["Ga", 0.3333, 0.1667, 0.4002], ["Ga", 0.5, 0.5, 0.4002], ["Ga", 0.6667, 0.8333, 0.4002], ["Ga", 0.5, 0.0, 0.4002], ["Ga", 0.6667, 0.3333, 0.4002], ["Ga", 0.8333, 0.6667, 0.4002], ["Ga", 0.8333, 0.1667, 0.4002], ["N", 0.1667, 0.6667, 0.3857], ["N", 0.3333, 1.0, 0.3857], ["N", 0.1667, 0.1667, 0.3857], ["N", 0.3333, 0.5, 0.3857], ["N", 0.5, 0.8333, 0.3857], ["N", 0.5, 0.3333, 0.3857], ["N", 0.6667, 0.6667, 0.3857], ["N", 0.8333, 1.0, 0.3857], ["N", 0.6667, 0.1667, 0.3857], ["N", 0.8333, 0.5, 0.3857], ["N", 0.0, 0.8333, 0.3857], ["N", 1.0, 0.3333, 0.3857], ["H", 0.3333, 1.0, 0.3626], ["H", 0.1667, 0.1667, 0.3626], ["H", 0.3333, 0.5, 0.3626], ["H", 0.5, 0.8333, 0.3626], ["H", 0.6667, 0.6667, 0.3626], ["H", 0.6667, 0.1667, 0.3626], ["H", 0.8333, 0.5, 0.3626], ["H", 0.0, 0.8333, 0.3626], ["H", 1.0, 0.3333, 0.3626], ["Ga", 0.9977, 0.4959, 0.0016], ["Ga", 0.1622, 0.8282, 0.0001], ["Ga", 0.9971, 0.9972, 0.9986], ["Ga", 0.1621, 0.3297, 0.9982], ["Ga", 0.3316, 0.6637, 0.9985], ["Ga", 0.3257, 0.1604, 0.0042], ["Ga", 0.4945, 0.4953, 0.0015], ["Ga", 0.6626, 0.8286, 0.0001], ["Ga", 0.4963, 0.9927, 0.9987], ["Ga", 0.6614, 0.3294, 0.0004], ["Ga", 0.8305, 0.6645, 0.0005], ["Ga", 0.8298, 0.1617, 0.9997], ["N", 0.1641, 0.6632, 0.0148], ["N", 0.3311, 0.9926, 0.0147], ["N", 0.1602, 0.1645, 0.0152], ["N", 0.3268, 0.4958, 0.0141], ["N", 0.4984, 0.8305, 0.0143], ["N", 0.4954, 0.329, 0.0157], ["N", 0.6639, 0.6645, 0.0151], ["N", 0.8292, 0.9953, 0.0141], ["N", 0.6627, 0.1612, 0.0138], ["N", 0.8299, 0.4964, 0.014], ["N", 0.9979, 0.8313, 0.0146], ["N", 0.9959, 0.3281, 0.0144], ["Ga", 0.167, 0.6667, 0.0587], ["Ga", 0.3333, 0.9981, 0.0589], ["Ga", 0.1648, 0.1668, 0.059], ["Ga", 0.3317, 0.4994, 0.0583], ["Ga", 0.4998, 0.8332, 0.0585], ["Ga", 0.4999, 0.3334, 0.0594], ["Ga", 0.6666, 0.667, 0.0589], ["Ga", 0.833, 0.9994, 0.0584], ["Ga", 0.6661, 0.1655, 0.0583], ["Ga", 0.8329, 0.4998, 0.0587], ["Ga", 0.0, 0.8337, 0.0586], ["Ga", 0.9999, 0.3323, 0.0586], ["N", 0.0, 0.5, 0.0733], ["N", 0.1667, 0.8333, 0.0733], ["N", 0.0, 0.0, 0.0733], ["N", 0.1667, 0.3333, 0.0733], ["N", 0.3333, 0.6667, 0.0733], ["N", 0.3333, 0.1667, 0.0733], ["N", 0.5, 0.5, 0.0733], ["N", 0.6667, 0.8333, 0.0733], ["N", 0.5, 0.0, 0.0733], ["N", 0.6667, 0.3333, 0.0733], ["N", 0.8333, 0.6667, 0.0733], ["N", 0.8333, 0.1667, 0.0733], ["Ga", 0.0, 0.5, 0.1176], ["Ga", 0.1667, 0.8333, 0.1176], ["Ga", 0.0, 0.0, 0.1176], ["Ga", 0.1667, 0.3333, 0.1176], ["Ga", 0.3333, 0.6667, 0.1176], ["Ga", 0.3333, 0.1667, 0.1176], ["Ga", 0.5, 0.5, 0.1176], ["Ga", 0.6667, 0.8333, 0.1176], ["Ga", 0.5, 0.0, 0.1176], ["Ga", 0.6667, 0.3333, 0.1176], ["Ga", 0.8333, 0.6667, 0.1176], ["Ga", 0.8333, 0.1667, 0.1176], ["N", 0.1667, 0.6667, 0.1321], ["N", 0.3333, 1.0, 0.1321], ["N", 0.1667, 0.1667, 0.1321], ["N", 0.3333, 0.5, 0.1321], ["N", 0.5, 0.8333, 0.1321], ["N", 0.5, 0.3333, 0.1321], ["N", 0.6667, 0.6667, 0.1321], ["N", 0.8333, 1.0, 0.1321], ["N", 0.6667, 0.1667, 0.1321], ["N", 0.8333, 0.5, 0.1321], ["N", 0.0, 0.8333, 0.1321], ["N", 1.0, 0.3333, 0.1321], ["Ga", 0.1667, 0.6667, 0.1765], ["Ga", 0.3333, 1.0, 0.1765], ["Ga", 0.1667, 0.1667, 0.1765], ["Ga", 0.3333, 0.5, 0.1765], ["Ga", 0.5, 0.8333, 0.1765], ["Ga", 0.5, 0.3333, 0.1765], ["Ga", 0.6667, 0.6667, 0.1765], ["Ga", 0.8333, 1.0, 0.1765], ["Ga", 0.6667, 0.1667, 0.1765], ["Ga", 0.8333, 0.5, 0.1765], ["Ga", 0.0, 0.8333, 0.1765], ["Ga", 1.0, 0.3333, 0.1765], ["N", 0.0, 0.5, 0.191], ["N", 0.1667, 0.8333, 0.191], ["N", 0.0, 0.0, 0.191], ["N", 0.1667, 0.3333, 0.191], ["N", 0.3333, 0.6667, 0.191], ["N", 0.3333, 0.1667, 0.191], ["N", 0.5, 0.5, 0.191], ["N", 0.6667, 0.8333, 0.191], ["N", 0.5, 0.0, 0.191], ["N", 0.6667, 0.3333, 0.191], ["N", 0.8333, 0.6667, 0.191], ["N", 0.8333, 0.1667, 0.191], ["Ga", 0.0, 0.5, 0.2353], ["Ga", 0.1667, 0.8333, 0.2353], ["Ga", 0.0, 0.0, 0.2353], ["Ga", 0.1667, 0.3333, 0.2353], ["Ga", 0.3333, 0.6667, 0.2353], ["Ga", 0.3333, 0.1667, 0.2353], ["Ga", 0.5, 0.5, 0.2353], ["Ga", 0.6667, 0.8333, 0.2353], ["Ga", 0.5, 0.0, 0.2353], ["Ga", 0.6667, 0.3333, 0.2353], ["Ga", 0.8333, 0.6667, 0.2353], ["Ga", 0.8333, 0.1667, 0.2353], ["N", 0.1667, 0.6667, 0.2498], ["N", 0.3333, 1.0, 0.2498], ["N", 0.1667, 0.1667, 0.2498], ["N", 0.3333, 0.5, 0.2498], ["N", 0.5, 0.8333, 0.2498], ["N", 0.5, 0.3333, 0.2498], ["N", 0.6667, 0.6667, 0.2498], ["N", 0.8333, 1.0, 0.2498], ["N", 0.6667, 0.1667, 0.2498], ["N", 0.8333, 0.5, 0.2498], ["N", 0.0, 0.8333, 0.2498], ["N", 1.0, 0.3333, 0.2498], ["H", 0.3333, 1.0, 0.2729], ["H", 0.1667, 0.1667, 0.2729], ["H", 0.3333, 0.5, 0.2729], ["H", 0.5, 0.8333, 0.2729], ["H", 0.6667, 0.6667, 0.2729], ["H", 0.6667, 0.1667, 0.2729], ["H", 0.8333, 0.5, 0.2729], ["H", 0.0, 0.8333, 0.2729], ["H", 1.0, 0.3333, 0.2729], ["Hf", 0.5135, 0.8137, 0.8179], ["O", 0.0756, 0.8527, 0.8371], ["O", 0.7985, 0.647, 0.8548], ["O", 0.8196, 0.9982, 0.7306], ["Hf", 0.9993, 0.8302, 0.9298], ["Hf", 0.94, 0.4206, 0.7564], ["O", 0.9557, 0.9387, 0.7888], ["O", 0.1243, 0.4865, 0.9043], ["Hf", 0.5873, 0.6207, 0.8629], ["O", 0.6138, 0.4203, 0.7875], ["O", 0.6573, 0.8291, 0.9561], ["O", 0.8597, 0.6796, 0.7959], ["O", 0.9626, 0.8207, 0.7326], ["O", 0.5427, 0.399, 0.7293], ["Al", 0.6741, 0.3359, 0.812], ["O", 0.9962, 0.1694, 0.9077], ["O", 0.2214, 0.885, 0.7331], ["O", 0.3566, 0.5195, 0.7296], ["N", 0.1788, 0.3285, 0.6814], ["Hf", 0.6499, 0.6251, 0.9339], ["O", 0.1413, 0.308, 0.9561], ["O", 0.4174, 0.6507, 0.8498], ["O", 0.8531, 0.5358, 0.7364], ["O", 0.9799, 0.6498, 0.9081], ["O", 0.6725, 0.7803, 0.8332], ["O", 0.7016, 0.9788, 0.7893], ["O", 0.0681, 0.1306, 0.7463], ["Hf", 0.3351, 0.02, 0.6996], ["N", 0.9834, 0.0126, 0.6787], ["Hf", 0.9154, 0.0898, 0.7771], ["Hf", 0.164, 0.6534, 0.9341], ["O", 0.8213, 0.816, 0.9115], ["O", 0.174, 0.8498, 0.6765], ["N", 0.3371, 0.6874, 0.9567], ["Hf", 0.476, 0.1602, 0.9398], ["O", 0.6686, 0.6585, 0.7208], ["O", 0.0307, 0.3505, 0.7277], ["Hf", 0.1775, 0.1623, 0.932], ["O", 0.2365, 0.2477, 0.8668], ["O", 0.3694, 0.1391, 0.842], ["O", 0.4873, 0.9894, 0.955], ["O", 0.5394, 0.6808, 0.9039], ["O", 0.5385, 0.9718, 0.8464], ["Hf", 0.5042, 0.715, 0.7081], ["Hf", 0.8867, 0.8399, 0.8311], ["Al", 0.6747, 0.5141, 0.6964], ["O", 0.142, 0.9941, 0.9081], ["N", 0.3513, 0.6643, 0.6788], ["Al", 0.4063, 0.5378, 0.77], ["O", 0.5839, 0.6494, 0.7758], ["O", 0.8588, 0.2165, 0.8482], ["O", 0.4712, 0.8399, 0.7362], ["N", 0.9955, 0.9952, 0.9559], ["O", 0.8335, 0.1798, 0.6782], ["O", 0.8226, 0.6728, 0.9588], ["Hf", 0.0343, 0.1912, 0.8601], ["O", 0.2863, 0.1028, 0.7892], ["Hf", 0.7197, 0.5963, 0.7631], ["Hf", 0.1756, 0.5073, 0.6991], ["Hf", 0.3528, 0.3344, 0.702], ["O", 0.1291, 0.6162, 0.7306], ["Hf", 0.8313, 0.5037, 0.8821], ["O", 0.0328, 0.5395, 0.6768], ["O", 0.3422, 0.1798, 0.6743], ["O", 0.6638, 0.3219, 0.8521], ["O", 0.5788, 0.1855, 0.7892], ["O", 0.0902, 0.5748, 0.7859], ["O", 0.2354, 0.7459, 0.8362], ["O", 0.5017, 0.1163, 0.731], ["O", 0.3023, 0.1292, 0.963], ["Hf", 0.835, 0.8468, 0.7021], ["Hf", 0.5842, 0.028, 0.7634], ["O", 0.8246, 0.328, 0.9022], ["Hf", 0.0132, 0.659, 0.8152], ["Hf", 0.679, 0.2002, 0.6992], ["Hf", 0.9726, 0.3264, 0.9308], ["O", 0.633, 0.3067, 0.9595], ["O", 0.7613, 0.2304, 0.7419], ["Hf", 0.4648, 0.2495, 0.7622], ["O", 0.294, 0.1532, 0.7297], ["N", 0.419, 0.9139, 0.7909], ["Hf", 0.6729, 0.1295, 0.8729], ["O", 0.3575, 0.65, 0.7873], ["O", 0.1331, 0.7972, 0.9581], ["O", 0.0841, 0.172, 0.8151], ["O", 0.5063, 0.5071, 0.9608], ["O", 0.6611, 0.8252, 0.6777], ["N", 0.6803, 0.3589, 0.6799], ["O", 0.4741, 0.4302, 0.8444], ["Hf", 0.2214, 0.5956, 0.8639], ["O", 0.5232, 0.1512, 0.8959], ["O", 0.986, 0.5268, 0.8516], ["Hf", 0.1222, 0.9788, 0.758], ["Hf", 0.0199, 0.6968, 0.7059], ["Hf", 0.9834, 0.1633, 0.7052], ["Hf", 0.2854, 0.2557, 0.82], ["Hf", 0.8275, 0.9864, 0.9306], ["O", 0.505, 0.0325, 0.677], ["Hf", 0.4589, 0.283, 0.8756], ["O", 0.127, 0.4078, 0.8416], ["O", 0.9557, 0.2844, 0.7879], ["O", 0.6729, 0.998, 0.9049], ["Hf", 0.4829, 0.8164, 0.9271], ["O", 0.5098, 0.4888, 0.6767], ["O", 0.0122, 0.4848, 0.9593], ["Al", 0.9615, 0.368, 0.8243], ["O", 0.8383, 0.1553, 0.9572], ["O", 0.6377, 0.4939, 0.8975], ["N", 0.8467, 0.6726, 0.6798], ["O", 0.3838, 0.2659, 0.9166], ["Hf", 0.2935, 0.947, 0.8223], ["O", 0.9159, 0.9905, 0.858], ["O", 0.3547, 0.3647, 0.7807], ["Hf", 0.2666, 0.7485, 0.7651], ["O", 0.8518, 0.4249, 0.8036], ["O", 0.1517, 0.8299, 0.7863], ["O", 0.312, 0.7548, 0.9001]]}, "definitions": "The barrier for holes is the channel's valence edge less the insulator's, and that for electrons is the insulator's conduction edge less the channel's. By our own rule, the glass's valence edge passes over one filled level for every 20 anions, which in oxides usually puts it 0.2 to 0.7 eV under the highest, and with nitrogen can put it further. Its conduction edge passes over up to as many empty levels that are spread over fewer than ten atoms.", "run_times": ["r²SCAN and HSE06 on the channel's crystal (4 atoms): 11 s on 16 vCPUs (Intel Xeon).", "melt, quench and vibrations of the glass with PET-MAD, 6 runs (103 atoms): 1,560 to 2,195 s each on 4 vCPUs (AMD EPYC).", "r²SCAN relaxation of the glass in the DFT code, 6 runs (103 atoms): 261 to 811 s each on 16 vCPUs (Intel Xeon).", "levels of the glass in the DFT code, once with HSE06 and twice with dielectric-dependent PBE0, 6 runs (103 atoms): 676 to 2,539 s each on 16 vCPUs (Intel Xeon).", "melt and quench of the insulator on the channel with PET-MAD, 10 runs (285 atoms): 1,154 to 3,133 s each on 16 vCPUs (AMD EPYC).", "r²SCAN relaxation of the stack in the DFT code, 10 runs (375 atoms): 382 to 754 s each on 16 vCPUs (Intel Xeon)."]}